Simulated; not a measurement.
{"formula": "CaMnTi8(PO4)12", "space_group": "R-3", "property": "Bader charges", "method": {"name": "r²SCAN+U (U = 1.7 eV on Mn and 1.4 eV on Ti), with Bader's analysis of the density", "program": "our DFT code", "known_error": "In our tests on over 100 crystals, our DFT code's and VASP's mean charges of an element differed by 0.01 e in the median, and by about 0.3 e at most, in perchlorates, where our DFT code's match a calculation with all the electrons."}, "notes": ["Sites are numbered by element in the order of the structure's list, and are given only where an element's atoms differ by 0.05 e or more.", "A Bader charge is not an oxidation state: in a salt it's usually smaller, and in an alloy it also counts how the atoms share the space.", "Our own script averages the atoms' charges, and gives any maximum of the density on a bond between two like atoms of a non-metal or metalloid to those atoms.", "The remaining notes are on the crystal's structure and ground state.", "In our tests on oxides of divalent Mn or Ni, the gap in r²SCAN with a U was mostly too narrow, by up to 1.8 eV.", "r²SCAN+U can choose the wrong magnetic order, or give one to a crystal that really has none."], "caution": "The crystal's structure or ground state is in some doubt; see the notes after the results.", "values": {"mean_charges_e": {"Ca": 1.7, "Mn": 1.63, "Ti": 2.51, "P": 3.91, "O": -1.47}, "charges_of_unlike_sites_e": {"O1": -1.43, "O2": -1.43, "O3": -1.51, "O4": -1.5, "O5": -1.49, "O6": -1.49, "O7": -1.44, "O8": -1.44}, "mean_basin_volumes_Å3": {"Ca": 13.4, "Mn": 11.8, "Ti": 6.7, "P": 2.8, "O": 15.8}}, "structure": {"cell": {"a": 8.506, "c": 42.999}, "sites": [["Ca", "3a", 0, 0, 0], ["Mn", "3b", 0, 0, 0.5], ["Ti", "6c", 0, 0, 0.075], ["Ti", "6c", 0, 0, 0.1826], ["Ti", "6c", 0, 0, 0.3205], ["Ti", "6c", 0, 0, 0.4276], ["P", "18f", 0.0037, 0.2871, 0.6253], ["P", "18f", 0.008, 0.2907, 0.1273], ["O", "18f", 0.0168, 0.1948, 0.0976], ["O", "18f", 0.0078, 0.8154, 0.405], ["O", "18f", -0.0037, 0.8186, 0.0438], ["O", "18f", 0.0153, 0.836, 0.5394], ["O", "18f", 0.0277, 0.1996, 0.1561], ["O", "18f", 0.0592, 0.2099, 0.6524], ["O", "18f", 0.0397, 0.2037, 0.7928], ["O", "18f", 0.0605, 0.213, 0.2966]], "relaxed_in": "r²SCAN+U (U = 1.7 eV on Mn and 1.4 eV on Ti)", "starting_structure": "a calculated one from the Materials Project"}, "ground_state": {"method": "r²SCAN+U", "program": "our DFT code", "energy_above_hull_meV_per_atom": 0, "magnetic_order": "ferromagnetic", "kind_of_order_is_decided_in_this_method": false}, "notes_on_the_results": {"notes": ["The basins leave out 3% of the cell, where the density is under 0.001 electrons per bohr³.", "The remaining notes are on the crystal's structure and ground state.", "The magnetic order is undecided, since the lowest states are too close to rank with confidence. The spins lie 8.5 Å or more apart and hardly couple, so they would be paramagnetic at all but the lowest temperatures."]}, "run_times": {"this_property": ["Our DFT code, r²SCAN+U single point with Bader charges (70 atoms, 50 k-points, spin-polarised): 1.7 min on 16 vCPUs (Intel Xeon)."]}}